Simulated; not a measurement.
{"material": "Ir(111) on BAs(110) (zinc blende structure)", "family": "metal films on ceramics with which they would react", "design": {"metal": "Ir(111)", "substrate": "BAs(110)"}, "interface": "Ir(111) on BAs(110) (zinc blende structure)", "metal_structure": "fcc", "model": "A clean film on a clean face, at 0 K. It is strained to a common cell with at least six of its atoms to a layer, and never to a smaller one or a multiple of that, even where the two lattices match, so it usually meets the face at many different sites. The work of adhesion is the work to part them, or twice the metal's surface energy if that is less. The contact angle follows from it by the Young–Dupré equation.", "method": "r²SCAN+rVV10 with PAW at 450 eV, in the DFT code. The learned potential PET-MAD searched for the face's reconstruction and the film's placing, and DFT relaxed the lowest that it found, with the ceramic's lower half held and the film's outer layers rigid. There is no dipole correction. Each material's crystal and surface energy, and an insulator's band edges, were calculated once beforehand, and aren't among this design's timed runs.", "check_against_measurements": {"summary": "This method failed its check. On 45 pairs that would react, changes in the work of adhesion were 1.3 J/m² from those of liquid drops, mostly read at second hand, where 0.45 was allowed and predicting none gives 0.94. Under half of the large changes had the right sign. The drops' works were divided by 0.78, for temperature. A real drop lies on the products of its reaction, while this film lies on the unreacted crystal. The angle was not scored, and the height and any barrier are unchecked.", "properties": {}}, "work_of_adhesion_J_per_m2": 3.01, "work_to_part_J_per_m2": 3.01, "work_to_part_before_sides_relax_J_per_m2": 4.33, "work_to_part_by_PET_MAD_J_per_m2": 2.46, "given_back_as_sides_relax_J_per_m2": {"film": 0.07, "ceramic": 1.25}, "contact_angle_degrees": 88, "metal_surface_energy_J_per_m2": 2.91, "ceramic_surface_energy_mean_of_both_faces_J_per_m2": 1.72, "first_layer_above_highest_ceramic_atom_angstrom": 1.79, "first_layer_to_nearest_ceramic_atom": {"Ir–As": {"least_angstrom": 2.42, "mean_angstrom": 2.68, "film_atoms": 10, "film_atoms_near_the_least": 6, "near_means_within_angstrom": 0.35}, "Ir–B": {"least_angstrom": 2.15, "mean_angstrom": 2.65, "film_atoms": 10, "film_atoms_near_the_least": 5, "near_means_within_angstrom": 0.35}}, "in_the_top_angstrom_of_a_cell_of_the_bare_face": "1 As and 1 B", "area_angstrom2": 64.5, "film_principal_strains": [0.0167, -0.0038], "angle_as_laid_between_film_shortest_in_plane_bond_and_face_shortest_repeat_degrees": 0.0, "k_mesh": [5, 2, 1], "electron_barrier_with_HSE06_edges_eV": 1.59, "ceramic_HSE06_gap_on_its_mesh_eV": 1.84, "barrier_range_over_the_middle_atoms_eV": 0.44, "barrier_definition": "The bulk's HSE06 conduction edge, lined up on the electrostatic potential at the slab's middle atoms, less the slab's r²SCAN+rVV10 Fermi level. The range is the span of those atoms' line-ups. That span is between single sites of a thin, relaxed slab, and isn't the mean's error. In 173 test designs the innermost atoms alone moved the mean by at most about 0.25 eV.", "bulk_HSE06_and_r2SCAN_edges_seconds_on_16_CPUs": 22, "structure_relaxed_by_PET_MAD": {"cell_angstrom": [[0.0, 4.775, 0.0], [-13.504, 0.0, 0.0], [0.0, 0.0, 26.729]], "elements": ["As", "As", "As", "As", "B", "B", "B", "B", "As", "As", "As", "As", "B", "B", "B", "B", "As", "As", "As", "As", "B", "B", "B", "B", "As", "As", "As", "As", "B", "B", "B", "B", "As", "As", "As", "As", "B", "B", "B", "B", "Ir", "Ir", "Ir", "Ir", "Ir", "Ir", "Ir", "Ir", "Ir", "Ir", "Ir", "Ir", "Ir", "Ir", "Ir", "Ir", "Ir", "Ir", "Ir", "Ir", "Ir", "Ir", "Ir", "Ir", "Ir", "Ir", "Ir", "Ir", "Ir", "Ir", "Ir", "Ir", "Ir", "Ir", "Ir", "Ir", "Ir", "Ir", "Ir", "Ir"], "positions_angstrom": [[-6.75, 4.579, 5.5], [-3.374, 4.579, 5.5], [-13.502, 4.579, 5.5], [-10.126, 4.579, 5.5], [-8.438, 3.619, 6.238], [-5.061, 3.619, 6.238], [-1.685, 3.619, 6.238], [-11.814, 3.619, 6.238], [-10.127, 1.242, 7.475], [-6.751, 1.242, 7.475], [-3.375, 1.242, 7.475], [-13.503, 1.242, 7.475], [-8.439, 2.405, 7.365], [-5.063, 2.405, 7.365], [-1.687, 2.405, 7.365], [-11.815, 2.405, 7.365], [-8.44, 3.581, 9.118], [-5.064, 3.581, 9.118], [-1.688, 3.581, 9.118], [-11.816, 3.581, 9.118], [-10.128, 0.0, 9.118], [-6.752, 0.0, 9.118], [-3.376, 0.0, 9.118], [0.0, 0.0, 9.118], [-10.137, 1.203, 10.829], [-6.752, 1.164, 10.905], [-3.367, 1.203, 10.828], [-13.504, 1.202, 10.8], [-8.426, 2.349, 10.8], [-5.078, 2.349, 10.801], [-1.685, 2.34, 10.739], [-11.818, 2.341, 10.74], [-8.577, 3.548, 12.51], [-4.93, 3.549, 12.511], [-1.625, 3.554, 12.376], [-11.885, 3.556, 12.377], [-10.24, 4.794, 12.496], [-6.756, 4.818, 12.748], [-3.265, 4.795, 12.495], [-13.507, 4.785, 12.45], [-1.376, 7.481, 14.621], [-0.005, 5.134, 14.564], [-4.085, 7.462, 14.647], [-2.755, 5.132, 14.567], [-6.759, 7.45, 14.702], [-5.44, 5.128, 14.545], [-9.433, 7.461, 14.646], [-8.076, 5.13, 14.545], [-12.142, 7.481, 14.621], [-10.76, 5.131, 14.567], [-1.349, 4.293, 16.82], [-0.007, 6.681, 16.833], [-4.041, 4.287, 16.84], [-2.701, 6.68, 16.84], [-6.758, 4.292, 16.85], [-5.4, 6.66, 16.846], [-9.477, 4.287, 16.84], [-8.118, 6.66, 16.847], [-12.17, 4.294, 16.82], [-10.817, 6.68, 16.84], [-1.356, 5.865, 19.016], [-0.006, 3.478, 19.016], [-4.057, 5.865, 19.016], [-2.707, 3.478, 19.016], [-6.758, 5.865, 19.016], [-5.408, 3.478, 19.016], [-9.459, 5.865, 19.016], [-8.108, 3.478, 19.016], [-12.16, 5.865, 19.016], [-10.809, 3.478, 19.016], [-1.356, 7.457, 21.229], [-0.006, 5.07, 21.229], [-4.057, 7.457, 21.229], [-2.707, 5.07, 21.229], [-6.758, 7.457, 21.229], [-5.408, 5.07, 21.229], [-9.459, 7.457, 21.229], [-8.108, 5.07, 21.229], [-12.16, 7.457, 21.229], [-10.809, 5.07, 21.229]]}, "structure_relaxed_by_DFT": {"cell_angstrom": [[0.0, 4.775, 0.0], [-13.504, 0.0, 0.0], [0.0, 0.0, 26.729]], "elements": ["As", "As", "As", "As", "B", "B", "B", "B", "As", "As", "As", "As", "B", "B", "B", "B", "As", "As", "As", "As", "B", "B", "B", "B", "As", "As", "As", "As", "B", "B", "B", "B", "As", "As", "As", "As", "B", "B", "B", "B", "Ir", "Ir", "Ir", "Ir", "Ir", "Ir", "Ir", "Ir", "Ir", "Ir", "Ir", "Ir", "Ir", "Ir", "Ir", "Ir", "Ir", "Ir", "Ir", "Ir", "Ir", "Ir", "Ir", "Ir", "Ir", "Ir", "Ir", "Ir", "Ir", "Ir", "Ir", "Ir", "Ir", "Ir", "Ir", "Ir", "Ir", "Ir", "Ir", "Ir"], "positions_angstrom": [[-6.75, 4.579, 5.5], [-3.374, 4.579, 5.5], [-13.502, 4.579, 5.5], [-10.126, 4.579, 5.5], [-8.438, 3.619, 6.238], [-5.061, 3.619, 6.238], [-1.685, 3.619, 6.238], [-11.814, 3.619, 6.238], [-10.127, 1.242, 7.475], [-6.751, 1.242, 7.475], [-3.375, 1.242, 7.475], [-13.503, 1.242, 7.475], [-8.439, 2.405, 7.365], [-5.063, 2.405, 7.365], [-1.687, 2.405, 7.365], [-11.815, 2.405, 7.365], [-8.44, 3.581, 9.118], [-5.064, 3.581, 9.118], [-1.688, 3.581, 9.118], [-11.816, 3.581, 9.118], [-10.128, 0.0, 9.118], [-6.752, 0.0, 9.118], [-3.376, 0.0, 9.118], [0.0, 0.0, 9.118], [-10.143, 1.199, 10.821], [-6.752, 1.15, 10.903], [-3.361, 1.2, 10.82], [-13.504, 1.2, 10.787], [-8.425, 2.35, 10.8], [-5.08, 2.35, 10.8], [-1.683, 2.343, 10.736], [-11.821, 2.343, 10.737], [-8.591, 3.544, 12.492], [-4.912, 3.547, 12.491], [-1.614, 3.576, 12.344], [-11.892, 3.576, 12.345], [-10.248, 4.783, 12.472], [-6.755, 4.838, 12.777], [-3.256, 4.785, 12.47], [-13.505, 4.784, 12.418], [-1.372, 7.469, 14.585], [-0.005, 5.146, 14.54], [-4.074, 7.458, 14.61], [-2.742, 5.132, 14.527], [-6.758, 7.457, 14.605], [-5.434, 5.127, 14.521], [-9.441, 7.458, 14.61], [-8.081, 5.128, 14.522], [-12.143, 7.47, 14.585], [-10.773, 5.132, 14.526], [-1.352, 4.296, 16.754], [-0.006, 6.698, 16.761], [-4.046, 4.287, 16.779], [-2.702, 6.681, 16.769], [-6.758, 4.29, 16.782], [-5.412, 6.661, 16.771], [-9.47, 4.287, 16.778], [-8.104, 6.661, 16.772], [-12.164, 4.296, 16.754], [-10.813, 6.681, 16.769], [-1.356, 5.861, 18.95], [-0.006, 3.474, 18.95], [-4.057, 5.861, 18.95], [-2.707, 3.474, 18.95], [-6.758, 5.861, 18.95], [-5.408, 3.474, 18.95], [-9.459, 5.861, 18.95], [-8.108, 3.474, 18.95], [-12.16, 5.861, 18.95], [-10.809, 3.474, 18.95], [-1.356, 7.452, 21.163], [-0.006, 5.065, 21.163], [-4.057, 7.452, 21.163], [-2.707, 5.065, 21.163], [-6.758, 7.452, 21.163], [-5.408, 5.065, 21.163], [-9.459, 7.452, 21.163], [-8.108, 5.065, 21.163], [-12.16, 7.452, 21.163], [-10.809, 5.065, 21.163]]}, "notes_on_the_results": {"warnings": ["By PET-MAD's energies of known phases, these two would react, by 0.28 eV an atom. This is their contact before any new phase has grown."]}, "run_times": ["search of a film's placings with PET-MAD (80 atoms): 54 s on 16 vCPUs (Intel Xeon).", "r²SCAN+rVV10 relaxation of a slab, 5 runs (40 to 80 atoms): 24 to 356 s each on 16 vCPUs (Intel Xeon).", "r²SCAN+rVV10 levels of a slab (80 atoms): 142 s on 16 vCPUs (Intel Xeon)."]}